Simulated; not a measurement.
{"step": "SiH4* → SiH3* + H*", "covered_by": "F*, 12 in the cell, or 10.8 a nm²", "face": "Mo(321)", "about": "Part of a network of reactions for the thermal atomic layer deposition of Mo on itself. The slab was cut from the crystal at rev-vdW-DF2's lattice (a = 3.149 Å), and is 8.2 Å thick, with its lowest 45% of atoms held. It has narrow (110) terraces, between close-packed steps. In rev-vdW-DF2's tests of this slab with Cl, CO and an adatom, a finer k-mesh than the energies' moved an energy of adsorption by up to 0.02 eV (0.9%), a wider cell (where the site was the same) by 0.010 eV (0.5%), and more held layers by 0.007 eV (0.4%), where the percentages are of those energies' mean size.", "method": "Plane-wave PAW DFT in our DFT code. rev-vdW-DF2 made the structures and vibrations, from starts that learned potentials proposed, and r²SCAN+rVV10, optB88-vdW and RPBE are single points on those structures. optB88-vdW is close kin to rev-vdW-DF2, so their agreement shows little. RPBE has no dispersion, so it binds large fragments too weakly, to the slab and to each other. A star marks what is adsorbed. Energies are electronic, with no zero-point energy unless they say so. PET-MAD ran with D3 dispersion. The slab is Mo66, with its lowest 30 atoms held, in a cell of 1.11 nm² by 25 Å, with a dipole correction. Its k-mesh is 2×2 shifted for structures and 3×3 for energies, which are extrapolated from a Gaussian smearing of 0.2 eV. Each energy had a search for lower electronic states. rev-vdW-DF2's also tested for a magnet, and the other methods have spin only where it found one. In a bond or a structure the slab's atoms are marked (s) and the layer's (l), and z is from the slab's highest atom under the layer alone. Atoms count as bonded within 1.22 times the sum of their covalent radii plus 0.1 Å, and hollows of different stacking aren't told apart. Wavenumbers are with the slab held still, so by the reduced mass the stretch of a bond to one of its atoms is too low, by up to about half where that atom is much the lighter. The layer is held still too, so the stretch of a heavy atom's bond to one of its light atoms can be several times too low. The layer's copies are spectators, and whatever the equation names is added to them. Every structure has that same count, which stay whole on the slab but are arranged anew, and its energy is taken against the layer alone, as its own search arranged it, which needn't be the lowest way. What is added can squeeze the spectators into the rest of a small cell, which can cost more than on a wide face at this coverage. Only a metal atom that is added, bare or in a complex, may bond to spectators, and not if one of its ligands is their like. Any other bond to one counts as another species, and so as another step. Whether such a layer would form, or last at a process's temperature, isn't tested here. Each reactant and product is at its lowest found, in a cell of its own with the whole layer. But SiH4* was sought by landing the free molecule, so a lower form may lie behind a barrier. A path may pass through such a form, and the values still count from the given one.", "the_layer_alone_in_rev-vdW-DF2": {"copies_by_their_bonds": {"F to 2 Mo": 6, "F to 3 Mo": 6}}, "search": "The learned potential PET-MAD began 18 scans and 40 guesses with the bonds half made, tried tops in 32 further arrangements of the spectators, and refined the lowest. DFT tried 2 of its lowest paths, and a lower one may exist. Moves between sites, of the spectators too, are taken to be faster than the step.", "known_errors": ["Against 15 barriers of small molecules on Ru, Rh, Ir and NiAl, derived from measurements (three are those of functionals that match molecular beams, one of them RPBE), the mean absolute error was 0.41 eV (46% of the mean size) in rev-vdW-DF2, 0.50 (55%) in r²SCAN+rVV10, 0.35 (39%) in optB88-vdW and 0.16 (18%) in RPBE. On average rev-vdW-DF2 put the 7 from the gas 0.56 eV (77%) too low, the 5 splittings on the surface 0.29 eV (31%) too low and the 3 recombinations 0.28 eV (22%) too high. In rev-vdW-DF2, 29 differences between them of over 0.2 eV (0.87 on average) were 58% off, and 86% had the right sign. So rev-vdW-DF2 missed our pass mark (0.2 eV and 25%, with differences under 50% off and 85% right in sign). RPBE met it. Trends between faces are barely tested. No measured case had a halogen, a precursor or a large ligand, or was on Mo or a silicide.", "That check is of clean faces. Among spectators only two values were checked, water's binding among O on Ru and CO's barrier to burning among O on Rh (with 0.44 of a layer, against the measured 0.5), and the mean absolute error was 0.18 eV (20% of the mean size) in rev-vdW-DF2, 0.33 (37%) in r²SCAN+rVV10, 0.18 (21%) in optB88-vdW and 0.27 (30%) in RPBE. These are too few for a pass.", "A lower arrangement may exist. A fragment that is no step's reactant has seldom had such a start.", "Of 161 random states and tops on covered faces, a search twice as long from another seed found one lower by over 0.1 eV for 29 (18%), by 1.12 eV at most, and only a higher one for 25. It found one for 1 of the 2 that had none.", "In 14 random cases with no spin in the narrower cells, VASP's r²SCAN+rVV10 gave the saddles' heights over their two ends within 0.008 eV of this program's on average (1.0% of their mean size), and 0.04 eV at worst."], "outcome": "The top is a saddle that was converged on DFT's forces, with a negative curvature along its mode. DFT relaxations from its two sides gave the structures before and after it. Those could stop at 0.05 eV/Å, so either may be a shelf and no true minimum.", "top_above_the_reactants_eV": {"covered": {"rev-vdW-DF2": 0.14, "r²SCAN+rVV10": 0.2, "optB88-vdW": 0.14, "RPBE": 0.08, "range": "0.12 eV, 86% of their mean size (0.06 eV without RPBE)"}}, "top_above_the_free_molecule_eV": {"covered": {"rev-vdW-DF2": -0.65, "r²SCAN+rVV10": -0.76, "optB88-vdW": -0.4, "RPBE": 0.23, "range": "0.99 eV, 194% of their mean size (0.36 eV without RPBE)", "signs": "differ, but only by RPBE's"}}, "top_above_the_products_eV": {"covered": {"rev-vdW-DF2": 0.4, "r²SCAN+rVV10": 0.53, "optB88-vdW": 0.45, "RPBE": 0.32, "range": "0.21 eV, 49% of their mean size (0.13 eV without RPBE)"}}, "reaction_energy_eV": {"covered": {"rev-vdW-DF2": -0.27, "r²SCAN+rVV10": -0.33, "optB88-vdW": -0.3, "RPBE": -0.24, "range": "0.09 eV, 32% of their mean size (0.06 eV without RPBE)", "signs": "agree"}}, "entrance": {"about": "A rough estimate of what it costs to get through the layer. PET-MAD pressed the molecule through the layer onto the slab and lifted it off in several ways, and DFT relaxed only the highest point of the lowest one or two, with the height of its centre held and springs that keep its bonds from stretching far, which can raise it. A point whose layer then moved by over 0.8 Å is passed over, so the easiest way in may be lower. It lay 1.9 Å from the slab. That is no saddle, it includes any rearranging of the layer, and the factor has no entropy. In rev-vdW-DF2 it takes 1.2 eV/Å to hold it there, so it's on a steep slope, and the top lies elsewhere.", "above_the_free_molecule_eV": {"rev-vdW-DF2": 0.33, "r²SCAN+rVV10": 0.21, "optB88-vdW": 0.36, "RPBE": 1.33, "range": "1.12 eV, 201% of their mean size (0.15 eV without RPBE)", "signs": "agree"}, "°C": [200, 300, 400], "log10_Boltzmann_factor": {"rev-vdW-DF2": [-3.6, -2.9, -2.5], "r²SCAN+rVV10": [-2.3, -1.9, -1.6], "optB88-vdW": [-3.8, -3.2, -2.7], "RPBE": [-14.2, -11.7, -10.0], "range": [11.9, 9.8, 8.4], "range_without_RPBE": [1.5, 1.3, 1.1]}}, "rates": {"about": "By transition-state theory, at kT/h over the highest in free energy of the top and the two sides, with no tunnelling, diffusion or count of equivalent paths. Where two fragments meet, a constant is per site, and is to be multiplied by both coverages. The adsorbate's atoms vibrate harmonically on a rigid slab, with imaginary modes and those under 50 cm⁻¹ raised to that, which understates the entropy of what is loosely bound. They leave out the layer's own vibrations and the entropy of its arrangements.", "°C": [200, 300, 400], "forward": {"rev-vdW-DF2_zero_point_change_to_the_top_eV": -0.02, "rev-vdW-DF2_prefactor_over_the_top_at_300_°C_per_s": "4.6e+12", "log10_rate_constant_per_s": {"rev-vdW-DF2": [11.4, 11.6, 11.8], "r²SCAN+rVV10": [10.7, 11.1, 11.3], "optB88-vdW": [11.3, 11.6, 11.8], "RPBE": [12.0, 12.1, 12.2], "range": [1.3, 1.0, 0.9], "range_without_RPBE": [0.7, 0.5, 0.5]}}, "backward": {"rev-vdW-DF2_zero_point_change_to_the_top_eV": -0.01, "rev-vdW-DF2_prefactor_over_the_top_at_300_°C_per_s": "2.9e+12", "log10_rate_constant_per_s": {"rev-vdW-DF2": [8.3, 9.0, 9.5], "r²SCAN+rVV10": [6.9, 7.9, 8.6], "optB88-vdW": [7.8, 8.6, 9.2], "RPBE": [9.2, 9.8, 10.2], "range": [2.3, 1.9, 1.6], "range_without_RPBE": [1.4, 1.1, 0.9]}}, "from_the_gas": {"about": "Of an ideal gas that is trapped at every collision, and then either leaves or takes this step, on 15 sites a nm². It assumes a free way to where the path begins, which may be a ready hole in the layer, so the real chance may be orders of magnitude lower, as by the entrance's factor.", "collisions_per_site_and_s_at_10_Pa": [14000.0, 13000.0, 12000.0], "log10_chance_per_collision_if_the_way_in_is_free": {"rev-vdW-DF2": [0.0, 0.0, 0.0], "r²SCAN+rVV10": [0.0, 0.0, 0.0], "optB88-vdW": [-0.2, -0.6, -0.9], "RPBE": [-6.5, -6.0, -5.7], "range": [6.5, 6.0, 5.7], "range_without_RPBE": [0.2, 0.6, 0.9]}}}, "in_rev-vdW-DF2": {"apart": {"SiH4*": "Si to 3 Mo; H to 1 Mo (×2); H to 2 Mo", "H*": "H to 3 Mo", "SiH3*": "Si to 4 Mo; H to 1 Mo"}, "along_the_path": {"before": {"eV_against_the_top_on_the_structures_mesh": -0.14, "parting_Si1–H2_Å": 1.75, "bonded": "Si to 3 Mo; H to 1 Mo (×2); H to 2 Mo"}, "top": {"eV_against_the_top_on_the_structures_mesh": 0.0, "parting_Si1–H2_Å": 2.01, "bonded": "Si to 3 Mo; H to 2 Mo (×2); H to 1 Mo"}, "after": {"eV_against_the_top_on_the_structures_mesh": -0.03, "parting_Si1–H2_Å": 2.17, "bonded": "Si to 3 Mo; H to 2 Mo (×2); H to 1 Mo"}}, "at_the_top": {"bonds_to_the_slab_Å": {"Si1–Mo(s)": [2.47, 2.57, 2.62], "H2–Mo(s)": [1.8, 1.98], "H3–Mo(s)": [1.93], "H5–Mo(s)": [1.84, 2.05]}, "own_bonds_Å": {"Si1–H3": 1.63, "Si1–H4": 1.49, "Si1–H5": 1.69}, "bader_charge_e": -0.52, "bader_charges_e": {"Si1": 1.46, "H2": -0.33, "H3": -0.55, "H4": -0.57, "H5": -0.53}, "work_function_eV": {"the_layer_alone": 5.55, "with_it": 5.82}, "wavenumbers_cm-1": "192 228 324 480 531 598 629 684 794 1246 1297 1409 1449 1547 2179", "to_the_nearest_spectators_Å": ["H2–F(l) 2.51", "H2–F(l) 2.70", "H5–F(l) 2.70"]}}, "notes": ["The clean face's top is no saddle.", "In RPBE the reactant lies above the free molecule at this structure, so barriers and rates from that state mean little there."], "doubts": ["Some of these results are doubtful; see the notes after them."], "notes_on_the_results": {"doubts": ["In rev-vdW-DF2 1 of 6 starts of SiH4* didn't stay as they were. The lowest of those became SiH3* + H*, 1.01 eV above the given state, which may be short-lived.", "On PET-MAD 22 of 56 starts of SiH4* broke up, so it may split where it reaches the slab, as most of those starts put it in a ready hole in the layer. Its state is only the lowest that stayed whole.", "On a rigid slab the saddle has no imaginary mode, so its lowest one is left out of the rates."]}, "run_times": ["a search for a fragment's layers with the learned potential PET-MAD (92 atoms): 2,393 s on 16 vCPUs (AMD EPYC).", "anneals by molecular dynamics, and relaxations with a learned potential, and not DFT (78 atoms): 131 s on one shared H100.", "relaxations with a learned potential, and not DFT (78 atoms): 2 s on one shared H100.", "rev-vdW-DF2 relaxation of a slab in our DFT code, 5 runs (78 atoms): 88 to 220 s each on 16 vCPUs (AMD EPYC, Intel Xeon).", "rev-vdW-DF2 single point on a slab in our DFT code, with a search for lower electronic states, 3 runs (78 to 83 atoms): 23 to 641 s each on 16 vCPUs (AMD EPYC, Intel Xeon).", "a search for a fragment's poses with the learned potential PET-MAD (71 atoms): 229 s on 16 vCPUs (AMD EPYC).", "a search for a step's saddles with the learned potential PET-MAD, 2 runs (71 to 83 atoms): 276 to 1,782 s each on 16 vCPUs (AMD EPYC, Intel Xeon).", "a search for a fragment's poses among spectators with the learned potential PET-MAD (83 atoms): 481 s on 16 vCPUs (AMD EPYC).", "rev-vdW-DF2 search for a saddle and its ends in our DFT code, with the learned potential PET-MAD choosing the steps (83 atoms): 852 s on 16 vCPUs (Intel Xeon).", "r²SCAN+rVV10 single point on a slab in our DFT code, with a search for lower electronic states, 2 runs (78 to 83 atoms): 198 to 223 s each on 16 vCPUs (AMD EPYC).", "optB88-vdW single point on a slab in our DFT code, with a search for lower electronic states, 2 runs (78 to 83 atoms): 53 to 85 s each on 16 vCPUs (AMD EPYC).", "RPBE single point on a slab in our DFT code, with a search for lower electronic states, 2 runs (78 to 83 atoms): 48 to 56 s each on 16 vCPUs (AMD EPYC).", "rev-vdW-DF2 force constants of an adsorbate by finite differences in our DFT code (83 atoms): 854 s on 16 vCPUs (Intel Xeon)."]}